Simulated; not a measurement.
{"material": "amorphous SiO₂/largely crystalline HfO₂ with an oxide layer of 75% Ti and 25% Ge", "family": "dipole layers between amorphous silica and largely crystalline hafnia", "design": {"dopant": "Ti", "codopant": "Ge", "share": 25}, "added_cations_1e14_per_cm2": {"Ge": 1.81, "Ti": 5.44}, "method": "Learned potentials made this structure. NEP89 quenched the two films, and PET-MAD relaxed them, and then, with every mass set to 25 u, melted the middle of the stack at 5000 K, held it at 3200 K for 4.5 ps, cooled it to 1400 K in 9 ps and then to 100 K, and relaxed it. r²SCAN at 500 eV (PAW, Γ point, dipole correction) then relaxed it for up to 12 steps, towards 0.12 eV/Å. Atoms tagged 0 stayed where the potentials put them, and those tagged 2 moved as one body. The undoped stacks' and crystalline oxides' values were calculated beforehand in the DFT code, with the same PAW files. A threshold shift is the vacuum step of a blank, which is the same stack with a layer of HfO₂, less this stack's.", "check_against_measurements": "This method missed its check: for six elements, differences between mean shifts were 0.32 V off, where 0.25 was allowed and predicting no change gives 0.44. That supports a large change's direction, and not its size. The other quantities are unchecked. No measured shift was compared for Ge. Measured with Ti alone, in other stacks: about +0.25 V for 1 nm of its oxide (Maeng et al., Applied Physics Letters 96, 082905, 2010).", "limits": "There is no silicon channel, gate metal or fixed charge, and the layer was put at the interface by hand. The potentials have no explicit long-range electrostatics. PET-MAD's energies favour large dipoles more than r²SCAN's do, so it probably exaggerates differences between layers. The slab's free faces can set its gap. The melt's height is fixed by an assumed volume for each oxide, which the added thickness mostly repeats.", "note": "This is one small glass. Its step scatters from glass to glass by 0.6 to 1.2 V, depending on the layer, so only the mean of many is a prediction. A state's shares are as the DFT code divides it among the atoms, and another division would give other shares.", "zero_of_the_shifts": "The blank only adds HfO₂ to HfO₂, which should shift nothing, yet its vacuum step lies 0.26 ± 0.05 V from that of the stack with no layer, for an unknown cause. So the zero of these shifts is unsure by about that much, and those from the blank were mostly more negative than the measured ones. This layer's mean shift is negative from the blank and positive from the stack with no layer, so the calculation doesn't show which way it moves a threshold.", "threshold_shift_of_all_cells_V": {"mean": -0.078, "standard_error": 0.054, "cells": 124, "mean_from_the_stack_with_no_layer": 0.187}, "r2SCAN": {"vacuum_step_hafnia_less_silica_eV": -2.404, "slab_gap_eV": 2.999, "highest_filled_state_shares": {"O": 0.95, "Si": 0.02, "Hf": 0.03, "Ti": 0.01, "Ge": 0.0}, "lowest_empty_state_shares": {"O": 0.19, "Si": 0.0, "Hf": 0.02, "Ti": 0.78, "Ge": 0.0}, "threshold_shift_V": 0.777, "largest_force_left_eV_per_angstrom": 0.077, "dopants": {"Ge": {"effective_coordination_number": 3.98, "oxygen_bond_angstrom": 1.748, "share_of_its_oxygens_on_Si": 0.25, "share_of_its_oxygens_on_Hf": 0.62}, "Ti": {"effective_coordination_number": 4.59, "oxygen_bond_angstrom": 1.888, "share_of_its_oxygens_on_Si": 0.14, "share_of_its_oxygens_on_Hf": 0.62}}, "Si_O_Si_bridges": 42, "oxygens_on_one_Si": 12, "O_O_bonds": 0}, "structure_from_the_learned_potentials": {"cell_angstrom": [10.5, 10.5, 29.0], "elements": "O O O Si O Si Si Si O O O O O O Si O Si Si O O O O O O Si O Si O O Si Si Si O Si O O O Si Si O O O O O O O O Si O O O Si O Si O O O O O O Si O Si O Si O Si O Si O Si O O O O O O O Hf O O O O O O Hf Hf Hf O Hf O Hf O O Hf O O O O O O O O O O Hf O O Hf O O O O Hf O Hf Hf O O O O Hf O Hf O O Hf O O O Hf Hf O O Hf Hf Hf Hf O Hf Hf O O Hf O O O Ti Ti Ge O O O O O Ge O O Ti O O Ti Ti Ti O O O O", "tags": "101000111111111001111000110001010101111100111011101011100000001001110000112112112122122211111222121211211222112211112222212112211111212222212221111111111111111111111111", "positions_angstrom": [[5.649, 8.157, 11.394], [4.009, 0.845, 5.865], [1.287, 9.754, 12.074], [4.506, 9.771, 5.98], [3.148, 3.468, 6.333], [2.521, 4.906, 6.929], [3.318, 5.072, 9.911], [8.347, 3.04, 9.14], [4.97, 10.337, 12.323], [7.555, 5.039, 13.458], [4.503, 1.945, 13.589], [9.501, 9.497, 13.259], [1.961, 4.907, 10.757], [8.205, 7.393, 12.45], [4.381, 1.335, 12.099], [4.399, 2.02, 8.225], [7.486, 9.611, 6.172], [5.216, 2.688, 9.488], [0.246, 1.765, 11.786], [2.814, 1.336, 11.691], [7.553, 9.915, 11.733], [7.993, 0.663, 6.03], [10.472, 0.589, 6.415], [8.596, 8.468, 5.757], [6.025, 9.697, 11.306], [6.486, 5.843, 11.194], [9.773, 7.464, 6.313], [3.448, 8.718, 5.269], [9.188, 4.302, 8.443], [1.43, 0.839, 12.394], [3.411, 1.947, 6.928], [9.631, 7.732, 19.074], [0.634, 7.739, 5.424], [9.682, 2.99, 11.946], [2.069, 1.305, 7.586], [3.046, 7.936, 12.662], [0.755, 6.934, 12.149], [8.746, 8.829, 11.963], [1.046, 5.329, 12.067], [6.713, 3.118, 8.992], [2.666, 6.396, 6.221], [0.243, 10.16, 8.81], [9.466, 8.622, 10.504], [4.369, 3.892, 10.139], [10.191, 4.511, 11.754], [9.349, 5.873, 6.24], [5.822, 10.04, 9.745], [1.731, 8.202, 11.746], [1.48, 8.146, 10.068], [8.902, 1.745, 8.309], [5.322, 1.818, 10.868], [9.834, 4.478, 6.954], [3.957, 6.408, 10.516], [6.999, 6.342, 12.704], [8.625, 2.833, 10.719], [1.863, 9.152, 7.109], [10.144, 7.732, 7.89], [6.03, 9.548, 5.399], [9.42, 3.087, 6.149], [0.948, 4.583, 7.103], [9.185, 1.55, 6.708], [3.348, 5.159, 8.286], [5.477, 6.883, 10.457], [7.209, 9.273, 7.734], [2.166, 7.961, 5.995], [2.527, 0.774, 16.569], [0.081, 8.602, 9.301], [5.835, 6.981, 13.612], [1.078, 0.036, 7.471], [4.611, 9.432, 7.578], [5.838, 8.989, 8.532], [5.655, 7.423, 8.921], [0.369, 3.484, 15.763], [2.894, 2.887, 15.493], [1.658, 4.274, 23.678], [3.085, 0.852, 19.794], [5.587, 8.196, 15.984], [4.097, 0.765, 23.728], [10.027, 0.632, 18.287], [0.486, 4.206, 19.972], [1.693, 2.528, 21.722], [3.744, 2.792, 18.359], [1.657, 0.774, 23.675], [6.91, 7.769, 23.679], [0.578, 0.781, 20.057], [5.535, 4.269, 22.205], [0.286, 4.271, 22.203], [8.203, 6.018, 23.303], [2.977, 4.534, 19.902], [7.497, 2.575, 19.574], [5.833, 4.152, 20.07], [1.545, 5.972, 19.353], [7.064, 7.257, 17.876], [4.1, 4.267, 23.729], [5.534, 0.767, 22.206], [9.348, 0.77, 23.731], [8.648, 8.102, 15.562], [1.695, 9.519, 21.721], [8.372, 7.557, 20.105], [9.35, 4.269, 23.729], [1.088, 9.648, 18.007], [0.483, 7.907, 20.027], [9.666, 2.522, 21.913], [1.569, 4.825, 13.505], [8.233, 4.457, 19.119], [8.201, 9.517, 23.304], [9.671, 9.522, 21.915], [4.418, 2.517, 21.916], [7.284, 9.458, 19.694], [10.282, 0.594, 16.16], [6.945, 6.02, 21.72], [9.669, 6.02, 21.91], [3.734, 9.587, 18.227], [4.163, 7.669, 14.344], [5.085, 5.715, 18.23], [9.977, 4.198, 17.565], [8.2, 2.519, 23.306], [4.42, 9.516, 21.913], [6.946, 9.514, 21.722], [6.909, 4.271, 23.676], [1.659, 7.768, 23.672], [4.68, 0.883, 18.432], [1.696, 6.016, 21.717], [6.974, 6.061, 19.502], [8.725, 2.287, 17.71], [4.42, 6.017, 21.913], [0.284, 0.773, 22.206], [8.406, 0.718, 19.667], [2.941, 7.471, 19.29], [0.747, 2.354, 17.995], [2.188, 9.468, 19.624], [1.928, 2.572, 19.613], [9.351, 7.768, 23.725], [5.846, 0.701, 20.099], [0.287, 7.768, 22.201], [5.538, 7.767, 22.206], [2.951, 6.016, 23.301], [2.95, 2.519, 23.304], [4.1, 7.766, 23.729], [4.724, 7.83, 17.943], [2.951, 9.516, 23.303], [6.943, 2.518, 21.723], [6.907, 0.768, 23.676], [2.177, 4.696, 15.376], [3.153, 7.778, 16.572], [5.74, 7.821, 20.026], [5.234, 1.069, 16.306], [7.234, 8.628, 16.558], [1.145, 1.831, 15.721], [8.315, 3.986, 14.575], [9.068, 9.112, 18.363], [6.256, 2.31, 18.101], [8.805, 4.794, 16.057], [6.214, 9.69, 18.038], [0.843, 8.82, 15.338], [4.429, 4.284, 18.967], [3.548, 9.766, 14.894], [7.824, 10.454, 16.02], [9.673, 9.516, 15.056], [1.532, 5.081, 17.472], [9.16, 2.871, 13.494], [2.254, 9.335, 16.344], [7.126, 1.608, 16.488], [3.851, 1.13, 15.112], [10.07, 6.37, 18.337], [1.496, 1.144, 14.015], [3.638, 5.896, 14.981], [7.167, 2.8, 15.234]]}, "structure_after_r2SCAN": {"cell_angstrom": [10.5, 10.5, 29.0], "elements": "O O O Si O Si Si Si O O O O O O Si O Si Si O O O O O O Si O Si O O Si Si Si O Si O O O Si Si O O O O O O O O Si O O O Si O Si O O O O O O Si O Si O Si O Si O Si O Si O O O O O O O Hf O O O O O O Hf Hf Hf O Hf O Hf O O Hf O O O O O O O O O O Hf O O Hf O O O O Hf O Hf Hf O O O O Hf O Hf O O Hf O O O Hf Hf O O Hf Hf Hf Hf O Hf Hf O O Hf O O O Ti Ti Ge O O O O O Ge O O Ti O O Ti Ti Ti O O O O", "tags": "101000111111111001111000110001010101111100111011101011100000001001110000112112112122122211111222121211211222112211112222212112211111212222212221111111111111111111111111", "positions_angstrom": [[5.568, 8.102, 11.429], [4.009, 0.845, 5.865], [1.342, 9.672, 11.902], [4.506, 9.771, 5.98], [3.148, 3.468, 6.333], [2.521, 4.906, 6.929], [3.319, 5.026, 9.893], [8.33, 3.044, 9.102], [5.03, 10.37, 12.324], [7.694, 4.814, 13.155], [4.39, 2.011, 13.405], [9.571, 9.42, 13.07], [1.932, 4.876, 10.675], [8.242, 7.281, 12.361], [4.424, 1.336, 11.944], [4.399, 2.02, 8.225], [7.486, 9.611, 6.172], [5.246, 2.7, 9.439], [0.334, 1.7, 11.573], [2.895, 1.218, 11.422], [7.551, 9.787, 11.696], [7.993, 0.663, 6.03], [10.472, 0.589, 6.415], [8.596, 8.468, 5.757], [6.014, 9.626, 11.31], [6.56, 5.808, 11.009], [9.773, 7.464, 6.313], [3.448, 8.718, 5.269], [9.188, 4.302, 8.443], [1.513, 0.757, 12.155], [3.411, 1.947, 6.928], [9.563, 7.474, 18.712], [0.634, 7.739, 5.424], [9.724, 2.871, 11.801], [2.069, 1.305, 7.586], [3.002, 7.75, 12.515], [0.665, 6.886, 12.008], [8.754, 8.712, 11.844], [0.98, 5.287, 11.943], [6.709, 3.178, 8.907], [2.666, 6.396, 6.221], [0.243, 10.16, 8.81], [9.46, 8.546, 10.402], [4.34, 3.828, 10.148], [10.168, 4.412, 11.632], [9.349, 5.873, 6.24], [5.792, 9.999, 9.767], [1.711, 8.103, 11.609], [1.499, 8.062, 9.945], [8.902, 1.745, 8.309], [5.442, 1.81, 10.789], [9.834, 4.478, 6.954], [3.982, 6.334, 10.518], [7.089, 6.161, 12.536], [8.581, 2.744, 10.667], [1.863, 9.152, 7.109], [10.144, 7.732, 7.89], [6.03, 9.548, 5.399], [9.42, 3.087, 6.149], [0.948, 4.583, 7.103], [9.185, 1.55, 6.708], [3.348, 5.159, 8.286], [5.477, 6.853, 10.425], [7.209, 9.273, 7.734], [2.166, 7.961, 5.995], [2.576, 0.571, 16.32], [0.1, 8.584, 9.239], [5.894, 6.668, 13.466], [1.078, 0.036, 7.471], [4.611, 9.432, 7.578], [5.838, 8.989, 8.532], [5.655, 7.423, 8.921], [0.351, 3.33, 15.51], [2.855, 2.721, 15.334], [1.58, 4.021, 23.306], [3.028, 0.605, 19.424], [5.538, 8.02, 15.68], [4.018, 0.512, 23.356], [9.97, 0.384, 17.933], [0.416, 3.947, 19.608], [1.615, 2.274, 21.349], [3.696, 2.556, 18.02], [1.578, 0.521, 23.302], [6.831, 7.515, 23.307], [0.516, 0.53, 19.7], [5.456, 4.015, 21.833], [0.208, 4.017, 21.831], [8.124, 5.764, 22.931], [2.927, 4.287, 19.587], [7.423, 2.307, 19.221], [5.754, 3.908, 19.704], [1.502, 5.75, 19.045], [7.009, 7.024, 17.529], [4.021, 4.014, 23.357], [5.456, 0.513, 21.834], [9.269, 0.516, 23.358], [8.629, 7.866, 15.258], [1.617, 9.265, 21.348], [8.306, 7.299, 19.742], [9.272, 4.016, 23.356], [1.04, 9.421, 17.663], [0.406, 7.667, 19.67], [9.587, 2.268, 21.541], [1.509, 4.809, 13.383], [8.168, 4.202, 18.811], [8.122, 9.263, 22.932], [9.592, 9.269, 21.543], [4.339, 2.263, 21.543], [7.22, 9.217, 19.332], [10.32, 0.395, 15.843], [6.866, 5.766, 21.347], [9.59, 5.766, 21.537], [3.685, 9.321, 17.884], [4.191, 7.391, 14.108], [5.025, 5.476, 17.864], [9.924, 3.961, 17.308], [8.121, 2.266, 22.933], [4.341, 9.262, 21.54], [6.867, 9.26, 21.35], [6.831, 4.018, 23.303], [1.58, 7.514, 23.3], [4.609, 0.636, 18.023], [1.617, 5.762, 21.344], [6.91, 5.804, 19.138], [8.683, 2.061, 17.388], [4.341, 5.763, 21.54], [0.205, 0.519, 21.833], [8.344, 0.461, 19.31], [2.883, 7.234, 18.96], [0.718, 2.11, 17.652], [2.13, 9.235, 19.266], [1.895, 2.326, 19.262], [9.272, 7.514, 23.353], [5.772, 0.463, 19.73], [0.208, 7.515, 21.828], [5.459, 7.513, 21.833], [2.872, 5.763, 22.929], [2.871, 2.265, 22.932], [4.021, 7.513, 23.357], [4.682, 7.581, 17.597], [2.872, 9.262, 22.931], [6.864, 2.264, 21.35], [6.828, 0.514, 23.303], [2.205, 4.562, 15.19], [3.114, 7.527, 16.214], [5.675, 7.571, 19.663], [5.229, 0.807, 15.932], [7.218, 8.396, 16.228], [1.163, 1.708, 15.489], [8.325, 3.761, 14.345], [9.018, 8.856, 17.998], [6.201, 2.053, 17.742], [8.719, 4.562, 15.846], [6.169, 9.468, 17.692], [0.834, 8.568, 15.046], [4.352, 4.058, 18.606], [3.505, 9.564, 14.6], [7.872, 10.221, 15.769], [9.687, 9.31, 14.838], [1.561, 4.885, 17.208], [9.261, 2.654, 13.352], [2.255, 9.129, 16.009], [7.082, 1.368, 16.149], [3.785, 0.935, 14.789], [10.016, 6.109, 17.996], [1.646, 1.026, 13.781], [3.762, 5.601, 14.756], [7.127, 2.574, 14.904]]}, "run_times": ["melt and quench of 2 cells with the learned potential PET-MAD, 64 runs (168 atoms): 2,078 to 5,121 s each on 4 vCPUs (AMD EPYC, Intel Xeon).", "r²SCAN relaxation, 128 runs (168 atoms): 101 to 669 s each on 16 vCPUs (AMD EPYC, Intel Xeon).", "HSE06 single point, 4 runs (168 atoms): 376 to 597 s each on 16 vCPUs (AMD EPYC)."]}